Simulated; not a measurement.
{"formula": "Cu3PSe4", "space_group": "I-42m", "property": "point defect", "of": {"defect": "As on Se's site"}, "method": {"name": "r²SCAN supercell at one k-point, searched from several starting structures in PBEsol, corrected for its size, and set against HSE06's band edges", "program": "VASP 6.6.1, with our DFT code for the band edges and the permittivity, and pydefect 0.10.1 for the correction", "known_error": "Twenty-four acceptors' levels were 0.26 eV from measured ones on average, and mostly too deep; formation energies were 0.5 eV off for Schottky and Frenkel pairs, nearly all in halides, and a like calculation of neutral oxygen vacancies was 0.8 eV off."}, "notes": ["Charges from +1 to −1 were calculated, in a supercell of 48 atoms whose images lie 10.2 Å apart. There, at one mean-value k-point, away from Γ, VASP relaxed eight defect structures with PBEsol, and then, with r²SCAN, the best at each charge that the defect held. A relaxation stops, often at its first step in the second functional, once it is predicted to gain under 4 meV more in the first or 8 meV in the second, and that gain is counted. One that runs out of steps may have up to 50 meV left. The size correction (after Kumagai and Oba) uses a static permittivity of 14.1 to 14.2 by axis, from our DFT code's perturbation theory with r²SCAN. That functional gives this crystal a direct gap of only 0.28 eV, so the permittivity is a rough one, from a coarse k-mesh that avoids the points of high symmetry.", "Only the nearest neighbours are listed, so longer bonds may be left out.", "The remaining notes are on the crystal's structure and ground state.", "r²SCAN puts Cu's and Ag's filled d levels too high, so such a compound's gap is typically 0.6 to 1.1 eV too narrow, and can close."], "caution": "Some of these results are doubtful; see the notes after them.", "structure": {"cell": {"a": 5.497, "c": 10.826}, "sites": [["Cu", "2a", 0, 0, 0], ["Cu", "4d", 0, 0.5, 0.25], ["P", "2b", 0, 0, 0.5], ["Se", "8i", 0.239, 0.239, 0.3767]], "relaxed_in": "r²SCAN", "starting_structure": "a calculated one from the Open Quantum Materials Database"}, "values": {"host_band_gap_eV": 0.95, "stable_charges": [0, -1], "transition_levels": [{"charges": "0/-1", "above_valence_band_eV": 0.21, "below_conduction_band_eV": 0.74}], "formation_energy_with_fermi_level_at_valence_band_top_eV": {"0": 1.15, "-1": 1.37}, "formation_energy_with_fermi_level_in_mid_gap_eV": 0.89, "growth_for_these_energies": {"favours_the_defect": "most", "chemical_potentials_from_elements_at_0_K_eV": {"As": -0.11, "Se": -0.23}, "in_equilibrium_with": ["solid CuSe from our own calculations", "solid CuP₂ from the Materials Project", "solid CuAsSe from the Materials Project"]}, "unpaired_electrons": {"0": 1, "-1": 0}}, "ground_state": {"method": "r²SCAN", "program": "our DFT code", "energy_above_hull_meV_per_atom": 0, "magnetic_order": "none"}, "notes_on_the_results": {"notes": ["Aligned by the mean electrostatic potential, HSE06's valence-band top lies 0.54 eV below r²SCAN's, and its conduction-band bottom 0.13 eV above r²SCAN's, whose gap is 0.27 eV with the supercell's settings. Unless it is said below, a deep level stays put while those edges move, so its depth changes by that edge's shift.", "At a charge of 0 the hole has a wide orbital made of the band's own states, so that hole's energy is counted from the valence-band top, and moves with it from r²SCAN to HSE06.", "At a charge of −1, it has 1 P at 2.25 Å and 3 Cu at 2.32 to 2.38 Å, where Se had 1 P at 2.29 Å and 3 Cu at 2.38 to 2.43 Å. At a charge of 0, with one unpaired electron and 42% of the atoms' spin on one As, two Cu and one Se, it has 1 P at 2.29 Å and 3 Cu at 2.34 Å, where Se had 1 P at 2.29 Å and 3 Cu at 2.38 to 2.43 Å.", "The following capture's numbers are only for information, and aren't settled, since a carrier has a wide orbital, which so small a cell confines. At a charge of 0 the defect can capture an electron from the conduction-band bottom, which frees 0.74 eV. The atoms then move, by 1.6 amu^½ Å in mass-weighted distance, and give 0.07 eV to phonons, so the emission peaks at 0.67 eV. Of that relaxation, 0.02 eV is the correction for the cell's size, mostly for the ions' polarisation beyond it. The motion and its forces are only those within the cell. They relax too little within the cell for the phonons' energy to be told from noise, but by a classical estimate the band is 0.14 eV wide at half its height at 300 K. As it came, that energy is 32 meV, for a Huang–Rhys factor of 2.3, which is only for information. The two states' parabolas cross 1.5 eV up, which is the classical barrier to capture without light. Any error in HSE06's gap passes into these energies.", "With the Fermi level at the valence-band top, the formation energy is 1.24 eV at a charge of +1. By these runs that charge is never stable, and in a larger cell the defect may not keep it.", "Another form of this crystal is 4 meV per atom lower, so this one may be unstable to a distortion that this supercell can't hold."]}, "run_times": {"this_property": ["Our DFT code, r²SCAN single point (8 atoms, 75 k-points): 7 s on 4 vCPUs (AMD EPYC).", "Our DFT code, HSE06 single point with band energies (8 atoms, 5×5×5 k-mesh, bands at 3 k-points): 78 s on 16 vCPUs (AMD EPYC).", "Our DFT code, HSE06 single point (8 atoms, 5×5×5 k-mesh): 36 s on 16 vCPUs (AMD EPYC).", "Our DFT code, r²SCAN single point with band energies (8 atoms, 147 k-points, bands at 4 k-points): 11 s on 4 vCPUs (AMD EPYC).", "Our DFT code, r²SCAN DFPT permittivity and Born charges with their ground state (8 atoms, 75 k-points): 13 min on 4 vCPUs (AMD EPYC).", "Our DFT code, r²SCAN DFPT Γ-point phonons with their ground state (8 atoms, 75 k-points): 15 min on 16 vCPUs (AMD EPYC).", "pydefect, finite-size charge corrections, 10 runs: 2 s each on 4 vCPUs (Intel Xeon), summing to 20 s.", "Its runs, timed or not, include those on the perfect crystal, and any on an element, but not those behind its hull of competing phases."]}}